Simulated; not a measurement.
{"formula": "Ti2InC", "space_group": "P6_3/mmc", "property": "the optical frequencies, with the atoms that move in each", "method": {"name": "lattice dynamics at Γ, starting from the crystal as relaxed in PBE0", "program": "our DFT code", "run_in": "PBE0", "as_run": ["Our DFT code calculated the vibrations at Γ from displacements in PBE0, for the relaxed crystal. No second code here has checked a metal's vibrations in a hybrid."], "in_general": "The harmonic frequencies at the zone centre of the primitive cell are calculated in the ground state's own method and magnetic order, for a metal or an insulator. They leave out the longitudinal shift, anharmonicity and the rest of the zone, so they can't show that a crystal is stable. Against 15 or more crystals' measurements, r²SCAN's and HSE06's highest frequency was typically 2 or 3% off, more if soft. Our DFT code gives the force constants, or VASP the forces on displaced atoms, from which our own scripts take them. The scripts impose the crystal's symmetry and the acoustic sum rule, and find the modes."}, "values": {"lowest_optical_vibration_at_Γ_in_cm⁻¹": 69, "highest_vibration_at_Γ_without_the_longitudinal_shift_in_cm⁻¹": 656}, "structure": {"cell": {"a": 3.114, "c": 14.116}, "sites": [["Ti", "4f", "1/3", "2/3", 0.5778], ["In", "2c", "1/3", "2/3", 0.25], ["C", "2a", 0, 0, 0]], "relaxed_in": "PBE0", "starting_structure": "a calculated one from the Materials Project"}, "notes_on_the_results": {"notes": ["Our DFT code calculated the vibrations at Γ from displacements in PBE0, for the relaxed crystal. No second code here has checked a metal's vibrations in a hybrid.", "Optical vibrations at Γ in cm⁻¹, each with the element that has the largest share of its kinetic energy: 69 (×2, 100% In), 89 (×2, 89% Ti), 101 (×2, 48% In), 130 (98% In), 147 (90% Ti), 199 (48% In), 273 (×2, 100% Ti), 277 (×2, 100% Ti), 395 (100% Ti), 401 (98% Ti), 605 (89% C), 615 (90% C), 653 (×2, 89% C), 656 (×2, 89% C).", "Each element's frequency in cm⁻¹, if one of its atoms moved in every primitive cell, all in step, with the other atoms held, as a root mean square over sites and directions: Ti 280, In 99 and C 606. That leaves out the forces between an atom and its own copies, the nearest 3.1 Å away, so an atom that moved alone could be far faster. The root mean square of all the frequencies at Γ, with the three acoustic ones as zero, is 365 cm⁻¹."]}, "run_times": {"this_calculation": ["Our DFT code, PBE0 finite-difference Γ-point phonons with their ground state (8 atoms, 1,024 k-points): 26 min on 32 vCPUs (AMD EPYC).", "Our DFT code, r²SCAN single point with band energies (8 atoms, 507 k-points, bands at 164 k-points): 13 s on 4 vCPUs (AMD EPYC).", "Together these used 14 vCPU-hours."]}}